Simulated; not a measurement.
{"material": "I4/mcm W₅Si₃(100) on Pm-3n V₃Sn(100)", "family": "joints between two conductors", "design": {"substrate": "V3Sn", "film": "W5Si3", "fit": 1}, "method": "One abrupt interface between two stoichiometric slabs in vacuum, at 0 K, with the film strained to the substrate. Indices are on the axes of each space group's standard setting. Each crystal was relaxed beforehand in r²SCAN+rVV10 in VASP. The learned potential PET-MAD ranked its faces and endings, and with D3 chose the arrangement, and but for magnetic metals and some other magnets set the film's thinning and inner displacements and each slab's far face, which DFT holds as they are. r²SCAN+rVV10 in our DFT code (PAW, 480 eV, dipole correction) relaxed up to 6 Å on each side of the interface, and the same atoms of each slab alone, for up to three pairs of endings. The values are those of the pair with the highest work of separation less the cost of its two cuts, which is the potential's less what the bare slabs gain in DFT.", "check_against_measurements": {"summary": "The works were compared with published values for 30 pairs. The 6 pairs of solid elements, whose values rest on estimated surface energies, were 0.27 J/m² off (root mean square), but the 24 of a metal on a carbide, nitride or boride, mostly measured as liquid drops and then raised by 28% (the median by which the solid metals' calculated surface energies exceed their liquids' measured surface tensions), were 1.3 J/m² too high on average, and their differences hardly beat predicting none (1.15 against 1.26 J/m²). The work functions of 41 faces, nearly all of elements, were 0.31 eV off, and 0.11 eV too low on average. Works between other compounds, and the distance, are unchecked. About a fifth of the library was added after this comparison: most of its magnets, ordered alloys and semimetals, every crystal of over 24 atoms, and those with Pr, Nd or a noble gas.", "properties": {"work of separation": {"bar": "missed, with an error in a change of 1.18 J/m², against a bar of 0.45 and 1.44 for predicting no change", "least_change_taken_as_resolved": "1.45 J/m²"}, "contact potential": {"bar": "missed, with an error in a change of 0.41 eV, against a bar of 0.30 and 0.82 for predicting no change", "least_change_taken_as_resolved": "0.45 eV"}}}, "warnings": ["Nothing tests how far the two crystals would react in time, or whether this interface could be grown. Other faces, endings or oxygen contents can give very different values."], "substrate": {"formula": "V3Sn", "space_group": "Pm-3n", "lattice_lengths_A": [4.928, 4.928, 4.928], "face": "(100)", "cells_in_the_ending": 1, "outer_planes_before_relaxing": "V, V₂Sn at 1.2 Å, V at 2.5 Å", "on_the_relaxed_bare_face": "each element's outermost atom lies at a depth of 0.0 Å for V and 0.9 Å for Sn", "bare_work_function_eV": 3.64}, "film": {"formula": "W5Si3", "space_group": "I4/mcm", "lattice_lengths_A": [9.595, 9.595, 4.925], "face": "(100)", "cells_in_the_ending": 1, "outer_planes_before_relaxing": "W₂, Si₂ at 1.0 Å, W₂ at 1.9 Å, W₂Si₂ at 2.7 Å", "on_the_relaxed_bare_face": "each element's outermost atom lies at a depth of 0.0 Å for W and 0.5 Å for Si", "note": "The lattice lengths are the unstrained crystal's, and the bare levels the strained film's.", "bare_work_function_eV": 4.45}, "fit": "1 cell of W₅Si₃(100) on 2 of V₃Sn(100), with [001] along [010], in 48.6 Å² and 88 atoms; the film is strained by +2.7% and +0.1% in the plane and −0.8% along its normal", "values": {"work_of_separation_J_per_m2": 3.31, "shortest_distance_across_A": 2.32, "contact_potential_eV": 0.81}, "standard_errors": {}, "definitions": {"work_of_separation_J_per_m2": "The energy to part the interface into two relaxed slabs, with the film still strained.", "shortest_distance_across_A": "The shortest distance between an atom of the substrate and one of the film.", "contact_potential_eV": "The film's work function less the substrate's, on the bare faces that join."}, "search": ["the learned potential PET-MAD, with D3's dispersion, relaxed 32 placings of 2 pairs of endings, and has a work of separation of 3.48 J/m² for this one", "V₃Sn ends, before relaxing and in one cell of its face, in V, V₂Sn at 1.2 Å, V at 2.5 Å", "W₅Si₃ ends, before relaxing and in one cell of its face, in W₂, Si₂ at 1.0 Å, W₂ at 1.9 Å, W₂Si₂ at 2.7 Å"], "other_endings": ["in the same DFT with V₃Sn ending in V₂Sn, V at 1.2 Å, V₂Sn at 2.5 Å, which ranks 0.44 J/m² behind: contact potential −0.08 eV and work of separation 2.93 J/m², with a bare work function of 4.53 eV for V₃Sn and W–V nearest across (its joined cell's furthest atom, of V, moved 0.53 Å)"], "bonding": "shortest distance across 2.32 Å (Si–V, the film's atom first); contacts within 1.17 times their covalent radii and 0.7 Å of both atoms' shortest: Si–V 2.1 per nm² at 2.32 Å, W–V 18.5 per nm² at 2.55–3.03 Å, W–Sn 2.1 per nm² at 2.72 Å", "structure": {"cell_A": [[4.928, 0.0, 0.0], [0.0, 9.855, 0.0], [0.0, 0.0, 40.32]], "symbols": "V V Sn V V V Sn V V V Sn V V V Sn V V V Sn V V V Sn V V V Sn V V V Sn V V V Sn V V V Sn V W W Si Si W W W W Si Si W W Si Si W W W W Si Si W W W W Si Si W W Si Si W W W W Si Si W W W W Si Si W W Si Si W W", "substrate_atoms": 40, "positions_from_the_learned_potential_A": [[0.95, 9.84, 7.15], [3.97, 9.84, 7.15], [2.46, 2.45, 6.93], [4.92, 2.45, 8.26], [2.46, 1.25, 9.51], [2.46, 3.66, 9.5], [4.92, 9.84, 9.63], [4.93, 2.45, 10.74], [1.23, 0.0, 12.0], [3.7, 0.0, 12.0], [2.46, 2.46, 12.0], [0.0, 2.45, 13.24], [2.45, 1.28, 14.54], [2.46, 3.64, 14.52], [4.92, 0.04, 14.46], [4.93, 2.49, 15.85], [1.21, 9.8, 16.92], [3.72, 9.8, 16.93], [2.46, 2.47, 17.14], [4.92, 2.3, 18.41], [0.95, 4.91, 7.15], [3.97, 4.91, 7.15], [2.46, 7.37, 6.93], [4.92, 7.38, 8.26], [2.46, 6.18, 9.51], [2.46, 8.58, 9.5], [4.92, 4.91, 9.63], [4.93, 7.38, 10.74], [1.23, 4.93, 12.0], [3.7, 4.93, 12.0], [2.46, 7.39, 12.0], [4.93, 7.39, 13.2], [2.46, 6.08, 14.33], [2.45, 8.67, 14.37], [4.92, 4.88, 14.43], [4.92, 7.39, 15.56], [1.03, 4.88, 16.97], [3.89, 4.88, 16.97], [2.46, 7.29, 16.7], [4.92, 7.34, 17.79], [2.46, 9.62, 33.39], [4.93, 8.35, 33.39], [0.0, 0.93, 32.77], [2.46, 7.17, 32.77], [0.0, 6.33, 31.74], [2.46, 1.79, 31.74], [3.69, 8.98, 31.03], [1.23, 8.98, 31.02], [3.69, 4.06, 31.37], [1.23, 4.06, 31.37], [4.92, 1.88, 30.42], [2.46, 6.24, 30.41], [4.92, 7.31, 29.45], [2.47, 0.81, 29.45], [4.92, 4.74, 29.03], [2.46, 3.37, 29.04], [2.46, 8.21, 28.46], [4.93, 9.76, 28.47], [2.46, 5.71, 27.95], [4.92, 2.4, 27.95], [2.46, 1.33, 27.06], [4.92, 6.79, 27.06], [1.23, 4.06, 26.35], [3.69, 4.06, 26.35], [1.23, 8.99, 26.35], [3.69, 8.99, 26.35], [2.46, 6.79, 25.65], [4.92, 1.33, 25.64], [2.46, 2.41, 24.72], [4.93, 5.7, 24.78], [2.46, 9.77, 24.24], [4.92, 8.21, 24.24], [0.0, 3.38, 23.66], [2.46, 4.77, 23.68], [4.93, 0.83, 23.25], [2.46, 7.34, 23.24], [4.93, 6.23, 22.38], [2.46, 1.88, 22.24], [3.69, 9.04, 21.68], [1.23, 9.04, 21.67], [3.69, 4.07, 21.35], [1.24, 4.07, 21.34], [4.93, 1.85, 20.95], [2.47, 6.28, 21.0], [0.0, 7.18, 20.13], [2.46, 0.91, 19.72], [2.46, 8.22, 19.22], [0.0, 9.64, 19.23]], "relaxed_positions_A": [[0.95, 9.84, 7.15], [3.97, 9.84, 7.15], [2.46, 2.45, 6.93], [4.92, 2.45, 8.26], [2.46, 1.25, 9.51], [2.46, 3.66, 9.5], [4.92, 9.84, 9.63], [4.93, 2.45, 10.74], [1.23, 0.0, 12.0], [3.7, 0.0, 12.0], [2.46, 2.46, 12.0], [-0.0, 2.43, 13.25], [2.46, 1.25, 14.49], [2.46, 3.62, 14.52], [4.93, 0.01, 14.48], [4.93, 2.5, 15.86], [1.19, 9.7, 16.98], [3.74, 9.7, 16.98], [2.46, 2.36, 17.12], [4.93, 2.25, 18.47], [0.95, 4.91, 7.15], [3.97, 4.91, 7.15], [2.46, 7.37, 6.93], [4.92, 7.38, 8.26], [2.46, 6.18, 9.51], [2.46, 8.58, 9.5], [4.92, 4.91, 9.63], [4.93, 7.38, 10.74], [1.23, 4.93, 12.0], [3.7, 4.93, 12.0], [2.46, 7.39, 12.0], [4.93, 7.37, 13.21], [2.46, 6.09, 14.35], [2.46, 8.62, 14.44], [4.93, 4.88, 14.42], [4.93, 7.37, 15.63], [1.07, 4.78, 16.92], [3.86, 4.78, 16.91], [2.46, 7.21, 16.77], [4.93, 7.21, 17.93], [2.46, 9.67, 33.47], [4.93, 8.39, 33.47], [0.0, 0.98, 32.85], [2.46, 7.22, 32.86], [0.0, 6.38, 31.83], [2.46, 1.83, 31.83], [3.7, 9.02, 31.11], [1.23, 9.03, 31.11], [3.69, 4.1, 31.45], [1.23, 4.1, 31.45], [4.93, 1.92, 30.5], [2.46, 6.28, 30.5], [4.93, 7.35, 29.53], [2.47, 0.85, 29.54], [4.92, 4.79, 29.12], [2.46, 3.41, 29.12], [2.46, 8.25, 28.55], [4.93, 9.8, 28.55], [2.46, 5.75, 28.04], [4.93, 2.45, 28.04], [2.47, 1.37, 27.15], [4.92, 6.83, 27.14], [1.23, 4.1, 26.44], [3.7, 4.1, 26.44], [1.23, 9.03, 26.44], [3.69, 9.03, 26.44], [2.46, 6.83, 25.73], [4.93, 1.37, 25.73], [2.46, 2.46, 24.83], [4.93, 5.75, 24.87], [2.46, 9.82, 24.32], [4.93, 8.27, 24.3], [-0.0, 3.42, 23.78], [2.46, 4.8, 23.78], [4.93, 0.88, 23.32], [2.46, 7.37, 23.32], [4.93, 6.24, 22.46], [2.46, 1.9, 22.37], [3.69, 9.06, 21.76], [1.23, 9.06, 21.76], [3.69, 4.07, 21.42], [1.23, 4.08, 21.42], [4.93, 1.87, 21.03], [2.46, 6.3, 21.09], [-0.0, 7.29, 20.25], [2.46, 0.93, 19.85], [2.46, 8.22, 19.29], [-0.0, 9.69, 19.27]], "largest_force_eV_per_A": 0.068}, "run_times": ["structure search with the learned potential PET-MAD and D3 (88 atoms): 156 s on 16 vCPUs (AMD EPYC).", "r²SCAN+rVV10 relaxation of a slab in our DFT code, 5 runs (40 to 88 atoms): 85 to 346 s each on 16 vCPUs (Intel Xeon).", "r²SCAN+rVV10 single point of a slab in our DFT code, 5 runs (40 to 88 atoms): 75 to 248 s each on 16 vCPUs (Intel Xeon)."]}